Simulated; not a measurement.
{"formula": "Sc3Ti5N8", "space_group": "R-3m", "property": "Raman spectrum", "method": {"name": "harmonic modes at Γ, from force constants by perturbation theory in r²SCAN", "program": "The DFT code, with our own scripts for the modes and their symmetries", "known_error": "In our tests on 8 metals, half of 23 measured Raman lines were met within 2.1%, but three were 13 to 15% off."}, "notes": ["Only a few kinds of bond are examined in naming a mode's motion, so it may also stretch others.", "The lines' areas aren't calculated.", "The k-points can move a metal's low modes far: in our tests a denser mesh raised one by half in one metal, and made a large imaginary one real in another."], "caution": "Some of these results are doubtful; see the notes after them.", "values": {"lines_allowed_by_symmetry": 7, "strongest_line_cm-1": null, "strongest_line_percent_of_area": null, "strongest_line_efficiency_1e-9_per_cm_per_sr": null, "total_efficiency_1e-9_per_cm_per_sr": null, "lines": [{"frequency_cm-1": 466, "symmetry": "Eg", "kinetic_energy_and_motion": "N 100%; stretches Ti–N"}, {"frequency_cm-1": 525, "symmetry": "Eg", "kinetic_energy_and_motion": "N 100%"}, {"frequency_cm-1": 531, "symmetry": "A1g", "kinetic_energy_and_motion": "N 100%; stretches Sc–N and Ti–N"}, {"frequency_cm-1": 540, "symmetry": "Eg", "kinetic_energy_and_motion": "N 100%; stretches Sc–N and Ti–N"}, {"frequency_cm-1": 555, "symmetry": "A1g", "kinetic_energy_and_motion": "N 100%; stretches Ti–N"}, {"frequency_cm-1": 635, "symmetry": "Eg", "kinetic_energy_and_motion": "N 100%"}, {"frequency_cm-1": 647, "symmetry": "A1g", "kinetic_energy_and_motion": "N 100%; stretches Sc–N and Ti–N"}], "optical_modes_by_where_symmetry_allows_them": {"Raman": "3A1g + 4Eg", "infrared": "8A2u + 11Eu", "neither Raman nor infrared": "3A1u + A2g"}}, "structure": {"cell": {"a": 6.103, "c": 15.004}, "sites": [["Sc", "9d", 0.5, 0, 0.5], ["Ti", "3a", 0, 0, 0], ["Ti", "3b", 0, 0, 0.5], ["Ti", "9e", 0.5, 0, 0], ["N", "6c", 0, 0, 0.2547], ["N", "18h", 0.1638, 0.8362, 0.5862]], "relaxed_in": "r²SCAN", "starting_structure": "a calculated one from the Alexandria database"}, "ground_state": {"method": "r²SCAN", "program": "dft", "energy_above_hull_meV_per_atom": 8, "magnetic_order": "none"}, "notes_on_the_results": {"notes": ["In r²SCAN the crystal has no gap, so any laser would be in resonance.", "A separate calculation of its harmonic spectrum, by frozen waves, found no imaginary mode at its own wavevectors."]}, "run_times": {"this_property": ["r²SCAN DFPT Γ-point phonons with their ground state (16 atoms, 8×8×8 k-mesh): 25 min on 16 vCPUs (AMD EPYC)."]}}